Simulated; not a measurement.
{"material": "P4₂/nmc HfO₂(001), distorted by relaxation, on I4/mmm WSi₂(001)", "what": "A dielectric film's permittivity, and the inverse capacitance of its ideal interface, calculated in r²SCAN+rVV10", "check_against_measurements": "The interface capacitance from this method failed its check against measurements, so it is only an ideal, abrupt interface's and shouldn't be taken for a real device's. On six measured capacitors it did worse than guessing, being about 60 m²/F too low for two of amorphous Al₂O₃, for which sapphire stood in, and from 7 too low to 9 too high for the others. The permittivities were far better than guessing, but also missed the bars that were set beforehand: the static one through a few crystals with soft modes, and the electronic one narrowly.", "cell": {"method": "Both lattices are from r²SCAN+rVV10 in VASP, and the electrode is strained to fit the film. This is the pair's smallest fit, whose faces needn't be those that would grow. The learned potential PET-MAD, with D3's dispersion, relaxed 32 placings and chose the endings and how the two lie. r²SCAN+rVV10 in our DFT code then relaxed the stack to 0.01 eV/Å, within any symmetry that it nearly had, and with the electrode's last 3 Å held where that potential left it. The DFT runs have no spin. It wasn't searched for unstable modes, and nothing tests whether the two would react.", "film": {"bulk_lattice_lengths_A": [3.564, 3.564, 5.152], "atoms": 108, "thickness_between_outer_atoms_A": 23.2, "plane_at_the_interface_before_relaxing": "4 O"}, "electrode": {"bulk_lattice_lengths_A": [3.204, 3.204, 7.795], "atoms": 45, "thickness_between_outer_atoms_A": 10.5, "plane_at_the_interface_before_relaxing": "5 Si", "strain_in_the_plane": "−0.5% and −0.5%"}, "shortest_distance_across": "1.68 Å, from the electrode's Si to the film's O"}, "warnings": ["Some of these results are doubtful; see the notes after them."], "definitions": "The permittivity is along the film's normal. For a film of thickness t, 1/C per area is t/(ε ε₀) plus this one interface's inverse capacitance, and a capacitor's other interface adds its own. t counts from where the film would begin if all its atoms had the density of its middle, and each Å by which that plane is moved into the film adds 11.29/ε m²/F. A negative value only means that the film acts thinner than t. The added oxide thickness is the same quantity in Å of SiO₂. The electrode's imperfect screening is included. A small part of that, the Fermi level's rise within its bands, was worked out from its levels outside the program. Here t counts from 1.23 Å above the electrode's highest atom. Our DFT code's own output counts t from the input's dielectric_boundary, midway between the two sides, and lacks that small part, so it prints another value.", "with_relaxed_ions": {"method": "r²SCAN+rVV10, on 4×4 k-points with 0.15 eV of Gaussian smearing. A charged sheet over the film draws in 3×10¹² electrons per cm², and the values come from a straight line through the potential's change in the film. The ions relax in its field, at 0 K, with the film free along its normal and in shear but clamped in its plane. Constant forces cancel those that the first relaxation left.", "program": "Our DFT code (PAW, 500 eV)", "known_error": "The permittivity was a median of 4% from measurements at room temperature, on 39 crystals, but four of the five measured above 30 came out 18 to 110% too high. The inverse capacitance failed its check, and in trials on about 40 stacks a thicker film, a tighter relaxation or an electrode's finer k-mesh moved it by up to 0.8 m²/F, but for one that then fell into another structure.", "warnings": ["Some of these results are doubtful; see the notes after them."], "why_null": "The film is too thin or uneven for one permittivity, which varies by 6% in its middle.", "errors_from_the_lines_bend_and_any_leak_alone": {"permittivity": 1.0, "inverse_capacitance_m2_per_F": 0.5}, "static_permittivity": null, "inverse_interface_capacitance_m2_per_F": 0.7, "added_oxide_thickness_A": 0.2, "notes_on_the_results": {"warnings": ["The gate stack's results may be inaccurate because the permittivity varies by 6.3% near the middle of the film. Use a thicker film of one material."]}}, "with_frozen_ions": {"method": "r²SCAN+rVV10, on 4×4 k-points with 0.15 eV of Gaussian smearing. A charged sheet over the film draws in 3×10¹² electrons per cm², and the values come from a straight line through the potential's change in the film. The ions are frozen.", "program": "Our DFT code (PAW, 500 eV)", "known_error": "The permittivity was 5% too high on average, against 36 measured crystals. This inverse capacitance wasn't compared with measurements. A k-mesh twice as fine moved it by up to 0.3 m²/F on ten electrodes. VASP repeated it within 0.5 on five of the six stacks that had a value in both codes.", "errors_from_the_lines_bend_and_any_leak_alone": {"permittivity": 0.04, "inverse_capacitance_m2_per_F": 0.3}, "electronic_permittivity": 4.54, "inverse_interface_capacitance_m2_per_F": 0.1, "added_oxide_thickness_A": 0.0}, "bulk_crystal": {"method": "The dielectric response of the film's bulk crystal in r²SCAN+rVV10, along the film's normal, at 0 K and in a fixed cell", "program": "our DFT code", "known_error": "Against measurements, the electronic value was 5% too high on average (41 crystals). The static one was a median of 5% off (43), but up to 60% too high where a mode is soft, and over three times too high in rutile.", "warnings": ["Some of these results are doubtful; see the notes after them."], "pressure_at_this_lattice_GPa": 1.3, "static_permittivity": 16.9, "electronic_permittivity": 4.48, "notes_on_the_results": {"warnings": ["The static dielectric tensor may be off by 0.2% because a polar mode is soft. Rerun with .accuracy('high') and without any SCF tolerance, then compare the two tensors."]}}, "structure": {"about": "As relaxed above. The first 108 atoms are the film's.", "cell_in_the_plane_A": [[7.128, 0.0], [0.0, 7.128]], "symbols": "O Hf O O Hf O O Hf O O Hf O O Hf O O Hf O O Hf O O Hf O O Hf O O Hf O O Hf O O Hf O O Hf O O Hf O O Hf O O Hf O O Hf O O Hf O O Hf O O Hf O O Hf O O Hf O O Hf O O Hf O O Hf O O Hf O O Hf O O Hf O O Hf O O Hf O O Hf O O Hf O O Hf O O Hf O O Hf O O Hf O Si W Si Si W Si Si W Si Si W Si Si W Si Si W Si Si W Si Si W Si Si W Si Si W Si Si W Si Si W Si Si W Si Si W Si Si W Si", "positions_A": "1.94 -1.00 41.21; 2.04 0.77 40.30; 7.35 0.92 39.54; 2.08 -0.55 38.58; 7.37 -0.40 37.74; 7.39 1.36 36.80; 1.86 -0.46 36.00; 1.54 1.37 35.06; -0.25 1.44 34.11; 1.57 -0.14 33.39; -0.26 0.17 32.40; -0.76 1.90 31.44; 1.34 0.33 30.79; 1.51 1.96 29.45; -0.45 1.42 28.86; 1.59 0.11 28.17; -0.27 0.18 27.14; -0.88 1.91 26.25; 1.30 0.35 25.55; 1.49 1.94 24.22; 6.66 1.92 23.55; 1.30 0.08 22.91; -0.16 -0.36 21.49; -0.38 1.62 20.88; 1.67 -0.08 20.27; 1.70 1.37 18.60; 6.88 2.06 18.07; 1.94 2.64 41.08; 1.89 4.39 40.17; 7.23 4.91 39.17; 1.86 3.28 38.33; 7.24 3.34 37.34; 6.94 5.18 36.41; 1.39 3.34 35.63; 1.36 5.13 34.70; -0.45 5.43 33.72; 1.34 3.74 33.01; -0.41 3.85 32.06; -0.48 5.70 31.06; 0.90 3.69 30.34; 1.43 5.63 29.76; -0.19 5.46 28.43; 1.33 3.21 27.73; -0.36 3.85 26.83; -0.44 5.67 25.80; 1.01 3.67 25.15; 1.37 5.62 24.54; -0.18 5.18 23.16; 1.49 3.17 22.50; 6.69 3.36 21.90; 0.06 4.88 20.50; 2.05 2.99 19.80; 1.93 5.02 19.28; 1.05 6.44 17.97; 5.25 -0.25 41.12; 5.54 1.55 40.18; 3.70 1.37 39.19; 5.42 -0.54 38.44; 3.71 -0.23 37.39; 3.37 1.61 36.42; 5.00 -0.19 35.69; 4.92 1.57 34.69; 3.11 1.86 33.73; 4.91 0.16 33.02; 3.15 0.29 32.06; 3.09 2.14 31.07; 4.46 0.12 30.34; 4.99 2.06 29.76; 3.37 1.89 28.44; 4.90 -0.36 27.73; 3.21 0.27 26.83; 3.12 2.11 25.82; 4.61 0.11 25.13; 4.92 2.07 24.54; 3.32 1.62 23.24; 5.12 6.67 22.37; 3.11 -0.24 21.91; 3.83 1.29 20.75; 5.86 6.84 19.65; 5.26 1.56 19.32; 3.69 1.02 18.05; 5.70 3.30 41.11; 5.49 5.13 40.22; 3.77 4.50 39.47; 5.65 2.81 38.48; 3.81 3.17 37.70; 3.82 4.95 36.78; 5.40 3.14 35.96; 5.10 4.97 35.04; 3.31 5.01 34.11; 5.13 3.43 33.38; 3.31 3.74 32.39; 2.81 5.47 31.44; 4.91 3.89 30.78; 5.08 5.53 29.45; 3.12 4.99 28.86; 5.16 3.67 28.16; 3.29 3.74 27.14; 2.66 5.46 26.27; 4.87 3.93 25.52; 5.11 5.52 24.16; 3.14 5.54 23.62; 4.87 3.63 22.87; 3.28 3.09 21.57; 3.01 5.05 21.06; 5.06 3.44 20.17; 5.47 5.04 18.99; 3.68 5.47 18.57; 2.45 3.54 6.00; 3.16 5.68 7.29; 2.45 3.54 8.54; 3.16 5.68 9.85; 2.46 3.54 11.16; 3.16 5.68 12.47; 2.47 3.53 13.81; 3.18 5.68 15.02; 2.35 3.50 16.54; 3.88 0.69 6.00; 4.59 2.83 7.29; 3.88 0.69 8.54; 4.59 2.83 9.85; 3.87 0.70 11.16; 4.59 2.84 12.47; 3.84 0.70 13.77; 4.58 2.85 15.08; 3.83 0.75 16.34; 6.73 2.12 6.00; 0.31 4.26 7.29; 6.73 2.12 8.54; 0.31 4.26 9.85; 6.72 2.12 11.16; 0.31 4.26 12.45; 6.72 2.11 13.77; 0.36 4.25 14.99; 6.76 2.20 16.34; 1.03 6.40 6.00; 1.74 1.41 7.29; 1.02 6.39 8.54; 1.74 1.41 9.85; 1.02 6.40 11.15; 1.73 1.42 12.47; 1.04 6.41 13.76; 1.72 1.41 15.11; 0.96 6.37 16.29; 5.30 4.97 6.00; 6.01 7.11 7.29; 5.30 4.97 8.54; 6.01 7.11 9.85; 5.30 4.97 11.16; 6.01 7.10 12.47; 5.31 4.98 13.80; 5.97 7.11 15.05; 5.50 4.84 16.40"}, "notes_on_the_results": {"warnings": ["In the film's middle, bonds have changed by 0.29 Å rms and the spacing by +2.1%. So it is no longer quite the named crystal.", "At the interface, 1 O of the film's atoms lost at least half of their bonds within it."]}, "run_times": ["structure search with the learned potential PET-MAD and D3 (153 atoms): 359 s on 16 vCPUs (AMD EPYC).", "r²SCAN+rVV10 relaxation of the stack in our DFT code (153 atoms): 1,881 s on 32 vCPUs (AMD EPYC).", "r²SCAN+rVV10 gating of the stack with frozen ions in our DFT code (153 atoms): 704 s on 32 vCPUs (AMD EPYC).", "r²SCAN+rVV10 gating of the stack with relaxed ions in our DFT code (153 atoms): 2,192 s on 60 vCPUs (Intel Xeon).", "r²SCAN+rVV10 dielectric response of the bulk crystal in our DFT code (6 atoms): 34 s on 16 vCPUs (AMD EPYC)."]}